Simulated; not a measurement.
{"series": "recombinative desorption, as the reaction changes (crystal: AlN; face: (0001)-2×2 with N adatoms; cover of the other sites: H; site: an adatom and the nearest rest atom)", "what_changes": "the reaction", "about": "These values are gathered from the members' own records, and the series may have further members that aren't given here. A pair of members is compared in the methods that have both. The methods disagree on it if two put it in opposite orders, each by more than any stated margin, and it's otherwise too close to tell if one is within that margin. Signs are counted likewise. A percentage is null where the mean size is within the margin. Agreement between methods doesn't show that they're right.", "quantities": [{"quantity": "the barrier from the lowest earlier minimum on the surface to the saddle, in eV", "methods_and_checks": ["Plane-wave PAW DFT on slabs in the DFT code, with no zero-point terms. A learned potential proposed the structures, r²SCAN+rVV10 converged them, and any other method is a single point on those. This sort of step missed our check against measurements. Against 6 measured barriers to the desorption of H₂ from Si, Ge and diamond, and of HCl and HBr from Ge, with zero-point terms added and the lowest of our mechanisms for each, r²SCAN+rVV10 was off by 0.33 eV on average (15% of their mean size), and too high in 4. On the same structures the error was 0.34 eV (15%) in HSE06-D3(BJ), 0.43 eV (19%) in rev-vdW-DF2, 0.49 eV (21%) in RPBE. Of 8 differences over 0.3 eV between those cases, r²SCAN+rVV10 had the right sign in 8, and was off by 0.63 eV (39%) on average. Most of the references rest on desorption peaks with an assumed prefactor, and are uncertain by about 15%. The largest misses, on diamond, are each for one mechanism. RPBE has no dispersion term, so can put a state that dispersion binds, as it does a large adsorbed molecule, far too high. The methods' agreement is therefore also counted without it."], "members": [{"member": "Cl* + H* → HCl(g), at an adatom and the nearest rest atom (N–H and Al–Cl)", "note": "The path rises with no saddle."}, {"member": "C₂H₅* + H* → C₂H₆(g), at an adatom and the nearest rest atom (N–C₂H₅ and Al–H)", "note": "Its own record lists a doubt.", "r²SCAN+rVV10": 3.81, "HSE06-D3(BJ)": 4.15, "rev-vdW-DF2": 3.75, "RPBE": 3.63}, {"member": "OH* + H* → H₂O(g), at an adatom and the nearest rest atom (N–H and Al–OH)", "note": "Its value was withheld."}, {"member": "SiH₃* + H* → SiH₄(g), at an adatom and the nearest rest atom (N–SiH₃ and Al–H)", "r²SCAN+rVV10": 2.93, "HSE06-D3(BJ)": 2.93, "rev-vdW-DF2": 2.77, "RPBE": 2.76, "ωB97M-V": 3.0}], "agreement": {"margin": 0.03, "all methods but RPBE": {"on_each_member's_sign": {"agree": 2, "disagree": 0}, "on_each_pair's_order": {"agree": 1, "disagree": 0}}, "all methods": {"on_each_member's_sign": {"agree": 2, "disagree": 0}, "on_each_pair's_order": {"agree": 1, "disagree": 0}}, "HSE06-D3(BJ) against r²SCAN+rVV10": {"on_each_member's_sign": {"agree": 2, "disagree": 0}, "on_each_pair's_order": {"agree": 1, "disagree": 0}, "mean_difference": 0.17, "mean_absolute_difference_as_percent_of_the_mean_size": 5.0, "mean_absolute_difference_in_changes_between_members_as_percent_of_their_mean_size": 38.6}, "rev-vdW-DF2 against r²SCAN+rVV10": {"on_each_member's_sign": {"agree": 2, "disagree": 0}, "on_each_pair's_order": {"agree": 1, "disagree": 0}, "mean_difference": -0.11, "mean_absolute_difference_as_percent_of_the_mean_size": 3.3, "mean_absolute_difference_in_changes_between_members_as_percent_of_their_mean_size": 11.4}, "RPBE against r²SCAN+rVV10": {"on_each_member's_sign": {"agree": 2, "disagree": 0}, "on_each_pair's_order": {"agree": 1, "disagree": 0}, "mean_difference": -0.175, "mean_absolute_difference_as_percent_of_the_mean_size": 5.2, "mean_absolute_difference_in_changes_between_members_as_percent_of_their_mean_size": 1.1}}}, {"quantity": "the largest rise on the whole way from the reactants to the products, any desorption included, in eV", "methods_and_checks": ["Plane-wave PAW DFT on slabs in the DFT code, with no zero-point terms. A learned potential proposed the structures, r²SCAN+rVV10 converged them, and any other method is a single point on those. This sort of step missed our check against measurements. Against 6 measured barriers to the desorption of H₂ from Si, Ge and diamond, and of HCl and HBr from Ge, with zero-point terms added and the lowest of our mechanisms for each, r²SCAN+rVV10 was off by 0.33 eV on average (15% of their mean size), and too high in 4. On the same structures the error was 0.34 eV (15%) in HSE06-D3(BJ), 0.43 eV (19%) in rev-vdW-DF2, 0.49 eV (21%) in RPBE. Of 8 differences over 0.3 eV between those cases, r²SCAN+rVV10 had the right sign in 8, and was off by 0.63 eV (39%) on average. Most of the references rest on desorption peaks with an assumed prefactor, and are uncertain by about 15%. The largest misses, on diamond, are each for one mechanism. RPBE has no dispersion term, so can put a state that dispersion binds, as it does a large adsorbed molecule, far too high. The methods' agreement is therefore also counted without it."], "members": [{"member": "Cl* + H* → HCl(g), at an adatom and the nearest rest atom (N–H and Al–Cl)", "note": "No saddle was found.", "r²SCAN+rVV10": 4.96, "HSE06-D3(BJ)": 5.01, "rev-vdW-DF2": 4.66, "RPBE": 4.2, "ωB97M-V": 5.03}, {"member": "C₂H₅* + H* → C₂H₆(g), at an adatom and the nearest rest atom (N–C₂H₅ and Al–H)", "note": "Its own record lists a doubt.", "r²SCAN+rVV10": 3.81, "HSE06-D3(BJ)": 4.15, "rev-vdW-DF2": 3.75, "RPBE": 3.63}, {"member": "OH* + H* → H₂O(g), at an adatom and the nearest rest atom (N–H and Al–OH)", "note": "Its value was withheld."}, {"member": "SiH₃* + H* → SiH₄(g), at an adatom and the nearest rest atom (N–SiH₃ and Al–H)", "r²SCAN+rVV10": 3.46, "HSE06-D3(BJ)": 3.6, "rev-vdW-DF2": 3.25, "RPBE": 2.78, "ωB97M-V": 3.57}], "agreement": {"margin": 0.03, "all methods but RPBE": {"on_each_member's_sign": {"agree": 3, "disagree": 0}, "on_each_pair's_order": {"agree": 3, "disagree": 0}}, "all methods": {"on_each_member's_sign": {"agree": 3, "disagree": 0}, "on_each_pair's_order": {"agree": 3, "disagree": 0}}, "HSE06-D3(BJ) against r²SCAN+rVV10": {"on_each_member's_sign": {"agree": 3, "disagree": 0}, "on_each_pair's_order": {"agree": 3, "disagree": 0}, "mean_difference": 0.177, "mean_absolute_difference_as_percent_of_the_mean_size": 4.3, "mean_absolute_difference_in_changes_between_members_as_percent_of_their_mean_size": 19.3}, "rev-vdW-DF2 against r²SCAN+rVV10": {"on_each_member's_sign": {"agree": 3, "disagree": 0}, "on_each_pair's_order": {"agree": 3, "disagree": 0}, "mean_difference": -0.19, "mean_absolute_difference_as_percent_of_the_mean_size": 4.7, "mean_absolute_difference_in_changes_between_members_as_percent_of_their_mean_size": 16.0}, "ωB97M-V against r²SCAN+rVV10": {"on_each_member's_sign": {"agree": 2, "disagree": 0}, "on_each_pair's_order": {"agree": 1, "disagree": 0}, "mean_difference": 0.09, "mean_absolute_difference_as_percent_of_the_mean_size": 2.1, "mean_absolute_difference_in_changes_between_members_as_percent_of_their_mean_size": 2.7}, "RPBE against r²SCAN+rVV10": {"on_each_member's_sign": {"agree": 3, "disagree": 0}, "on_each_pair's_order": {"agree": 3, "disagree": 0}, "mean_difference": -0.54, "mean_absolute_difference_as_percent_of_the_mean_size": 13.2, "mean_absolute_difference_in_changes_between_members_as_percent_of_their_mean_size": 38.7}}}, {"quantity": "the reaction energy, in eV", "methods_and_checks": ["Plane-wave PAW DFT on slabs in the DFT code, with no zero-point terms. A learned potential proposed the structures, r²SCAN+rVV10 converged them, and any other method is a single point on those. This sort of step missed our check against measurements. Against 6 measured barriers to the desorption of H₂ from Si, Ge and diamond, and of HCl and HBr from Ge, with zero-point terms added and the lowest of our mechanisms for each, r²SCAN+rVV10 was off by 0.33 eV on average (15% of their mean size), and too high in 4. On the same structures the error was 0.34 eV (15%) in HSE06-D3(BJ), 0.43 eV (19%) in rev-vdW-DF2, 0.49 eV (21%) in RPBE. Of 8 differences over 0.3 eV between those cases, r²SCAN+rVV10 had the right sign in 8, and was off by 0.63 eV (39%) on average. Most of the references rest on desorption peaks with an assumed prefactor, and are uncertain by about 15%. The largest misses, on diamond, are each for one mechanism. RPBE has no dispersion term, so can put a state that dispersion binds, as it does a large adsorbed molecule, far too high. The methods' agreement is therefore also counted without it."], "members": [{"member": "Cl* + H* → HCl(g), at an adatom and the nearest rest atom (N–H and Al–Cl)", "r²SCAN+rVV10": 4.96, "HSE06-D3(BJ)": 5.01, "rev-vdW-DF2": 4.66, "RPBE": 4.2, "ωB97M-V": 5.03}, {"member": "C₂H₅* + H* → C₂H₆(g), at an adatom and the nearest rest atom (N–C₂H₅ and Al–H)", "note": "Its own record lists a doubt.", "r²SCAN+rVV10": 1.88, "HSE06-D3(BJ)": 2.01, "rev-vdW-DF2": 1.84, "RPBE": 1.25}, {"member": "OH* + H* → H₂O(g), at an adatom and the nearest rest atom (N–H and Al–OH)", "note": "Its own record lists a doubt.", "r²SCAN+rVV10": 4.33, "HSE06-D3(BJ)": 4.24, "rev-vdW-DF2": 4.06, "RPBE": 3.64, "ωB97M-V": 4.35}, {"member": "SiH₃* + H* → SiH₄(g), at an adatom and the nearest rest atom (N–SiH₃ and Al–H)", "r²SCAN+rVV10": 3.46, "HSE06-D3(BJ)": 3.6, "rev-vdW-DF2": 3.25, "RPBE": 2.78, "ωB97M-V": 3.57}], "agreement": {"margin": 0.03, "all methods but RPBE": {"on_each_member's_sign": {"agree": 4, "disagree": 0}, "on_each_pair's_order": {"agree": 6, "disagree": 0}}, "all methods": {"on_each_member's_sign": {"agree": 4, "disagree": 0}, "on_each_pair's_order": {"agree": 6, "disagree": 0}}, "HSE06-D3(BJ) against r²SCAN+rVV10": {"on_each_member's_sign": {"agree": 4, "disagree": 0}, "on_each_pair's_order": {"agree": 6, "disagree": 0}, "mean_difference": 0.0575, "mean_absolute_difference_as_percent_of_the_mean_size": 2.8, "mean_absolute_difference_in_changes_between_members_as_percent_of_their_mean_size": 7.6}, "rev-vdW-DF2 against r²SCAN+rVV10": {"on_each_member's_sign": {"agree": 4, "disagree": 0}, "on_each_pair's_order": {"agree": 6, "disagree": 0}, "mean_difference": -0.205, "mean_absolute_difference_as_percent_of_the_mean_size": 5.6, "mean_absolute_difference_in_changes_between_members_as_percent_of_their_mean_size": 8.3}, "ωB97M-V against r²SCAN+rVV10": {"on_each_member's_sign": {"agree": 3, "disagree": 0}, "on_each_pair's_order": {"agree": 3, "disagree": 0}, "mean_difference": 0.0667, "mean_absolute_difference_as_percent_of_the_mean_size": 1.6, "mean_absolute_difference_in_changes_between_members_as_percent_of_their_mean_size": 6.0}, "RPBE against r²SCAN+rVV10": {"on_each_member's_sign": {"agree": 4, "disagree": 0}, "on_each_pair's_order": {"agree": 6, "disagree": 0}, "mean_difference": -0.69, "mean_absolute_difference_as_percent_of_the_mean_size": 18.9, "mean_absolute_difference_in_changes_between_members_as_percent_of_their_mean_size": 4.0}}}]}